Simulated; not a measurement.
{"formula": "SrCa6O(PO4)4", "space_group": "R-3m", "property": "electric field gradients and quadrupole couplings", "method": {"name": "r²SCAN", "program": "dft", "known_error": "In our tests on 74 crystals, 83 quadrupole couplings of various elements lay typically 10% from the measured ones, and within 25% four times in five, though small ones can be far off."}, "notes": ["The gradients are for atoms at rest. Vzz is the tensor's principal value of largest size. A coupling is the size of eQVzz/h, for the isotope's tabulated quadrupole moment Q (Stone, IAEA, INDC(NDS)-0833, 2021). A site's number counts its element's sites in the structure's order.", "The remaining notes are on the crystal's structure and ground state.", "The gap in r²SCAN is typically 20 to 30% too narrow, by our tests."], "values": {"sites": {"Sr": {"Vzz_1e21_V_per_m2": 6.91, "asymmetry": 0.0, "isotope": "87Sr", "quadrupole_coupling_size_MHz": 51.0, "highest_NQR_line_MHz": 8.5}, "Ca": {"Vzz_1e21_V_per_m2": 2.61, "asymmetry": 0.5, "isotope": "43Ca", "quadrupole_coupling_size_MHz": 2.58, "highest_NQR_line_MHz": 0.538}, "P1": {"Vzz_1e21_V_per_m2": 0.78, "asymmetry": 0.0}, "P2": {"Vzz_1e21_V_per_m2": 0.75, "asymmetry": 0.0}, "O1": {"Vzz_1e21_V_per_m2": 1.42, "asymmetry": 0.0, "Vzz_axis": "along c", "isotope": "17O", "quadrupole_coupling_size_MHz": 0.882, "highest_NQR_line_MHz": 0.265}, "O2": {"Vzz_1e21_V_per_m2": 7.1, "asymmetry": 0.0, "Vzz_axis": "along c (towards a neighbouring P)", "isotope": "17O", "quadrupole_coupling_size_MHz": 4.4, "highest_NQR_line_MHz": 1.32}, "O3": {"Vzz_1e21_V_per_m2": 8.23, "asymmetry": 0.0, "Vzz_axis": "along c (towards a neighbouring P)", "isotope": "17O", "quadrupole_coupling_size_MHz": 5.09, "highest_NQR_line_MHz": 1.53}, "O4": {"Vzz_1e21_V_per_m2": 7.76, "asymmetry": 0.11, "Vzz_axis": "towards a neighbouring P", "isotope": "17O", "quadrupole_coupling_size_MHz": 4.81, "highest_NQR_line_MHz": 1.44}, "O5": {"Vzz_1e21_V_per_m2": 7.84, "asymmetry": 0.02, "Vzz_axis": "towards a neighbouring P", "isotope": "17O", "quadrupole_coupling_size_MHz": 4.85, "highest_NQR_line_MHz": 1.46}}}, "structure": {"cell": {"a": 7.046, "c": 25.005}, "sites": [["Sr", "3a", 0, 0, 0], ["Ca", "18h", 0.1556, 0.8444, 0.4358], ["P", "6c", 0, 0, 0.1323], ["P", "6c", 0, 0, 0.3177], ["O", "3b", 0, 0, 0.5], ["O", "6c", 0, 0, 0.1942], ["O", "6c", 0, 0, 0.3798], ["O", "18h", 0.1191, 0.8809, 0.1133], ["O", "18h", 0.1186, 0.8814, 0.7039]], "relaxed_in": "r²SCAN", "starting_structure": "a guess, made by putting other elements into another crystal's structure, and relaxing or resizing it with learned potentials"}, "ground_state": {"method": "r²SCAN", "program": "dft", "energy_above_hull_meV_per_atom": 0, "magnetic_order": "none"}, "notes_on_the_results": {"notes": ["By Löwdin's projections, O3's p orbital along the axis of Vzz holds 1.56 electrons, and the two across it 1.77 each on average; O4's p orbital along the axis of Vzz holds 1.56 electrons, and the two across it 1.77 each on average; O5's p orbital along the axis of Vzz holds 1.56 electrons, and the two across it 1.77 each on average. These counts move charge from anions to cations, so they compare only between sites with like neighbours, and to about 0.03 electron. In our tests such counts followed large changes of a gradient, but not always those of about 10%."]}, "run_times": {"this_property": ["r²SCAN single point with electric field gradients (28 atoms, 128 k-points): 9 s on 16 vCPUs (AMD EPYC).", "r²SCAN single point (28 atoms, 128 k-points): 9 s on 16 vCPUs (AMD EPYC).", "Together these used 4.8 vCPU-minutes."]}}